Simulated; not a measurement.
{"formula": "Sr2PbBiP", "space_group": "P2_1/m", "property": "spin–orbit splittings at the band edges", "method": {"name": "r²SCAN with spin–orbit coupling", "program": "dft", "known_error": "In our tests on 11 semiconductors with no atom heavier than tellurium, r²SCAN's split-off energies were typically 5% under the measured ones (in Carrier and Wei, arXiv:cond-mat/0403409), while its gaps are usually too narrow, and its spin splittings have had only one test against measurement (Sakano et al., arXiv:1205.3005)."}, "notes": ["The bands, and so the gap, were made self-consistent with spin–orbit coupling, with no atom moved.", "The crystal has an inversion, which with time reversal keeps every level twofold, so no band's spins are split.", "Coordinates of k are in the reciprocal axes of the conventional cell.", "The remaining notes are on the crystal's structure and ground state.", "The ground state's two gaps alone don't show whether spin–orbit coupling has inverted the bands.", "Without spin–orbit coupling, the gap in r²SCAN+rVV10 of a compound of Pb, Bi or Po can be far wider than the real one, as it is in PbTe and Bi₂Te₃.", "With spin–orbit coupling a gap in r²SCAN+rVV10 is usually too narrow, unless the bands are inverted, so it needn't be nearer the real one than the gap without."], "caution": "Some of these results are doubtful; see the notes after them.", "structure": {"cell": {"a": 8.767, "b": 4.478, "c": 9.223, "beta": 102.63}, "sites": [["Sr", "2e", 0.1441, 0.25, 0.3985], ["Sr", "2e", 0.292, 0.25, 0.8742], ["Pb", "2e", 0.5049, 0.25, 0.3644], ["Bi", "2e", 0.6883, 0.25, 0.8401], ["P", "2e", 0.8028, 0.25, 0.3565]], "relaxed_in": "r²SCAN+rVV10", "starting_structure": "a calculated one from the Alexandria database"}, "values": {"r²SCAN_gap_without_the_coupling_eV": 0.32, "r²SCAN_gap_with_the_coupling_eV": 0.19, "valence_top_at": "zone-boundary point k = (0.5, 0, 0)", "conduction_bottom_at": "near k = (0.25, 0, −0.33)", "valence_spin_splitting_meV": 0, "valence_spin_splitting_coefficient_α_eV_Å": 0, "conduction_spin_splitting_meV": 0, "conduction_spin_splitting_coefficient_α_eV_Å": 0}, "ground_state": {"method": "r²SCAN+rVV10", "program": "dft", "energy_above_hull_meV_per_atom": 42, "magnetic_order": "none"}, "notes_on_the_results": {"notes": ["In so narrow a gap the coupling may have inverted the bands, which this calculation doesn't check.", "Without the coupling, neither edge is a threefold level that lies clear of the other bands, so no split-off energy is given."]}, "run_times": {"this_property": ["r²SCAN single point, 2 runs (10 atoms): 14 s (30 k-points) and 29 s (120 k-points) on 4 vCPUs (Intel Xeon).", "r²SCAN single point with band energies, 2 runs (10 atoms, 72 k-points): 8 s (bands at 48 k-points) and 13 s (bands at 137 k-points) on 16 vCPUs (Intel Xeon).", "r²SCAN single point with band energies, 2 runs (10 atoms, 72 k-points, bands at 35 k-points): 34 to 39 s each on 4 vCPUs (Intel Xeon).", "r²SCAN+SOC single point with band energies (10 atoms, 48 k-points, with a search for the band edges over many further k-points): 14 s on 16 vCPUs (Intel Xeon).", "Together these used 17 vCPU-minutes."]}}